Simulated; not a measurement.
{"material": "amorphous Si₄₅C₂₃H₂₁N₁₁ at 2.408 g/cm³", "nominal_atomic_percent": {"C": 23.0, "H": 21.0, "N": 11.0, "Si": 45.0}, "how_its_cells_were_made": "Learned potentials (NEPs) cooled 6 melts of about 119 atoms (starting temperature 3300 to 4000 K) at 8.7 to 120 K/ps, at the stated density. Of several coolings of each, the amorphous one of lowest energy was annealed by the learned potential PET-MAD. The amorphous ones were 6 from the NEP fitted to PBEsol. VASP, in r²SCAN+rVV10 without spin, then relaxed each glass's atoms at 0 K. Springs hindered gas molecules from forming while it was hot. The density is an input. So fast a quench leaves far more dangling bonds than a real film has, and the composition may really crystallise or unmix.", "cell": "Number 6 of 6. One cell's values scatter about the glass's.", "atoms_in_the_cell": {"C": 28, "H": 25, "N": 13, "Si": 54}, "structure": {"method": "A learned potential's quench, last relaxed in r²SCAN+rVV10 by our DFT code.", "cubic_cell_side_angstrom": 11.242, "positions_angstrom": {"C": [[0.92, 5.89, 0.34], [8.68, 10.21, 9.02], [5.43, 2.77, 8.88], [1.29, 11.09, 1.1], [6.23, 5.5, 9.73], [2.68, 1.33, 9.89], [6.21, 2.07, 2.6], [2.97, 7.33, 9.74], [9.1, 6.41, 4.19], [0.79, 9.97, 9.5], [9.3, 0.64, 6.31], [6.85, 10.69, 0.21], [4.1, 3.88, 6.1], [9.16, 9.24, 5.73], [6.58, 4.7, 4.18], [1.0, 2.93, 0.87], [7.87, 7.77, 11.12], [6.67, 2.24, 5.87], [5.41, 11.09, 9.03], [4.67, 6.9, 1.04], [4.13, 8.94, 6.97], [5.07, 6.45, 7.36], [4.16, 6.59, 4.39], [2.21, 6.54, 6.7], [3.59, 4.25, 11.03], [5.77, 8.46, 9.66], [10.66, 1.44, 9.79], [3.62, 9.94, 0.12]], "H": [[8.2, 9.14, 2.21], [8.07, 7.58, 8.24], [0.2, 2.36, 6.04], [6.21, 0.03, 4.26], [9.23, 11.24, 3.59], [1.42, 10.98, 6.84], [2.09, 8.83, 5.18], [6.47, 7.1, 2.97], [0.11, 10.83, 4.84], [7.99, 0.11, 2.51], [1.99, 1.99, 5.7], [4.9, 8.89, 3.0], [1.15, 1.29, 7.57], [8.41, 3.73, 2.38], [3.55, 10.69, 2.93], [8.17, 1.72, 0.8], [10.38, 1.32, 2.05], [9.53, 3.09, 0.57], [1.18, 1.55, 3.28], [10.75, 7.18, 2.34], [7.23, 9.81, 3.96], [1.38, 6.98, 3.97], [7.43, 1.1, 8.05], [2.06, 4.77, 4.6], [0.07, 8.21, 4.52]], "N": [[10.58, 6.41, 6.36], [0.08, 6.94, 9.03], [6.24, 4.54, 1.15], [4.2, 1.74, 4.28], [9.84, 10.08, 0.42], [6.57, 10.52, 6.42], [6.57, 7.8, 5.35], [4.14, 4.14, 2.78], [9.28, 3.64, 5.52], [10.63, 4.14, 9.72], [3.53, 1.6, 1.41], [7.78, 5.49, 6.41], [4.07, 0.93, 7.04]], "Si": [[0.73, 9.92, 7.62], [9.87, 10.8, 4.83], [10.28, 10.71, 10.11], [0.58, 6.14, 7.52], [10.09, 7.71, 5.17], [5.63, 3.3, 7.1], [2.32, 6.21, 4.8], [7.27, 4.55, 10.98], [3.61, 5.28, 7.35], [2.33, 8.47, 6.61], [3.27, 8.03, 0.29], [10.74, 5.88, 10.37], [7.34, 6.36, 4.71], [4.95, 7.52, 5.9], [8.22, 9.43, 0.76], [4.29, 1.29, 8.8], [1.15, 8.12, 9.85], [4.69, 4.36, 9.52], [11.15, 9.78, 1.71], [4.45, 7.8, 8.54], [2.71, 2.55, 0.15], [7.71, 8.51, 9.36], [1.14, 1.84, 8.93], [4.99, 7.42, 2.83], [9.6, 2.75, 8.8], [10.03, 2.37, 6.48], [3.46, 2.08, 5.8], [2.06, 10.86, 10.59], [4.68, 4.75, 4.39], [4.55, 4.97, 1.23], [2.3, 5.51, 10.34], [1.06, 7.76, 0.89], [9.93, 5.92, 2.48], [7.49, 0.76, 6.61], [5.91, 1.45, 4.32], [0.99, 4.18, 8.75], [3.09, 11.09, 1.58], [6.09, 7.1, 10.87], [4.99, 10.6, 7.24], [9.44, 5.36, 5.72], [7.22, 0.16, 9.67], [4.35, 2.4, 2.67], [9.6, 10.24, 7.3], [7.53, 3.82, 5.51], [0.9, 4.72, 1.87], [10.78, 2.86, 11.06], [7.21, 0.85, 1.51], [6.53, 5.43, 7.76], [5.28, 10.04, 10.54], [7.34, 9.34, 5.35], [6.92, 3.79, 2.55], [8.84, 6.24, 0.37], [0.62, 1.4, 1.9], [7.27, 2.56, 9.69]]}}, "density": {"method": "It's an input.", "g_per_cm3": 2.41}, "pressure": {"method": "The static pressure at that density, in r²SCAN+rVV10 by our DFT code.", "known_error": "It was within 1.5 GPa of VASP's in 19 films. It depends on the quench, and isn't a prediction of a deposited film's stress.", "gpa": -3.4}, "thermal_conductivity": {"method": "Calculated by the harmonic theory of Allen and Feldman, in r²SCAN+rVV10 without spin, by our plane-wave PAW DFT code. That relaxed the cell's atoms again at its volume, to 0.003 eV/Å, and found its force constants by perturbation theory, at 500 eV and the k-point (¼, ¼, ¼). They were interpolated to 4×4×4 wavevectors, with the long-ranged forces of the Born charges. A mode's diffusivity sums its couplings to the others by the heat flux, and we gave that sum's delta function a Gaussian's standard deviation of 1.6 meV, which is four spacings of the lower half of the modes. The modes have Bose–Einstein statistics, and the structure is frozen at every temperature. Anharmonicity, the long free paths of sound waves, any electrons' heat and a film's interfaces are left out.", "known_error": "It failed its check, and can read far too low. For 17 films of silicon nitride, silicon and carbon at room temperature, it gave a median 0.7 of the measured value, and 0.4 to 1.0 for eight in ten. It told them apart no better than one constant does. Hydrogenated silicon came out at a third of the measured value, and a bulk diamond-like carbon at under a tenth. Three carbon films read 0.8 to 1.5 at room temperature, and 0.4 to 0.9 at 100 K.", "cautions": ["Some of these results are doubtful; see the notes after them."], "at_300_k_w_per_m_k": 0.915, "along_x_y_and_z_at_300_k_w_per_m_k": [0.835, 1.14, 0.774], "by_temperature_w_per_m_k": {"100 K": 0.392, "150 K": 0.593, "200 K": 0.736, "250 K": 0.84, "300 K": 0.915, "400 K": 1.01, "500 K": 1.07, "600 K": 1.11}, "notes_on_the_results": {"cautions": ["In this cell, halving or doubling the Gaussian changes the value at 100 K by 17%."]}}, "dielectric_response": {"method": "Perturbation theory in r²SCAN+rVV10 by our DFT code, on a shifted 2×2×2 mesh, with the ions' part from the harmonic modes at Γ. One soft mode can dominate that part in a cell.", "known_error": "These weren't checked against measurements, and defect levels in a quenched cell's gap can inflate them. In 16 cells the electronic constant was a median 7% above that of a method in VASP, and the static one 11%.", "electronic_dielectric_constant": 6.76, "static_dielectric_constant": 10.1, "mean_born_charges_e": {"C": -2.54, "H": -0.52, "N": -2.85, "Si": 2.25}}, "run_times": ["r²SCAN+rVV10 relaxation, perturbation theory with a field and Allen–Feldman sums in our DFT code (120 atoms): 903 s on 16 vCPUs (AMD EPYC)."]}